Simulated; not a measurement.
{"formula": "Tl2PdF6", "space_group": "P-3m1", "property": "band gap under pressure", "method": {"name": "r²SCAN, from cells of slightly less and more volume with the shape and atoms relaxed, at 0 K", "program": "dft", "known_error": "In our tests of r²SCAN on nine mostly stiff crystals without moments, the gap's dE/d ln V was on average 1.0 eV from the measured one and its dE/dP 7 meV per GPa, though a soft crystal's error per GPa can be many times that."}, "notes": ["The slopes leave out spin–orbit coupling, which can change them.", "The remaining notes are on the crystal's structure and ground state.", "In our tests on compounds of Rh, Ir, Pd, Pt or Au with oxygen or a halogen, the gap in r²SCAN was typically 30 to 50% narrower than HSE06's, which may itself be too wide."], "values": {"gap_slope_with_pressure_meV_per_GPa": -86.8, "gap_slope_with_log_volume_eV": 2.74, "least_direct_gap_slope_with_log_volume_eV": 2.72, "hydrostatic_bulk_modulus_GPa": 31.6}, "structure": {"cell": {"a": 5.898, "c": 4.752}, "sites": [["Tl", "2d", "1/3", "2/3", 0.3003], ["Pd", "1a", 0, 0, 0], ["F", "6i", 0.1576, 0.8424, 0.7776]], "relaxed_in": "r²SCAN", "starting_structure": "a calculated one from the Open Quantum Materials Database"}, "ground_state": {"method": "r²SCAN", "program": "dft", "energy_above_hull_meV_per_atom": 15, "band_gap_eV": 2.06, "band_gap_with_spin_orbit_eV": 2.04, "magnetic_order": "none"}, "notes_on_the_results": {"notes": ["With 2% less and more volume (steps of 0.02 in ln V), and the shape and atoms relaxed, the pressure changes by +0.67 and −0.59 GPa, which is a bulk modulus of 31.6 GPa. Each 1% of volume changes a by 0.22% and c by 0.55%.", "The r²SCAN gap changes by −57 meV when squeezed and by +53 meV when stretched, so dE/d ln V is 2.74 eV and dE/dP is −86.8 meV per GPa.", "The least direct gap changes by −57 meV when squeezed and by +52 meV when stretched, so its dE/d ln V is 2.72 eV and its dE/dP is −86.3 meV per GPa."]}, "run_times": {"this_property": ["r²SCAN relaxation in a fixed cell, 5 runs (9 atoms, 384 k-points): from 3 s (1 step) to 5 s (4 steps) on 16 vCPUs (AMD EPYC), summing to 20 s.", "r²SCAN single point with band energies, 3 runs (9 atoms, 80 k-points, bands at 53 k-points): 6 to 7 s each on 4 vCPUs (AMD EPYC), summing to 19 s.", "Together these used 6.6 vCPU-minutes."]}}